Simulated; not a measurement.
{"formula": "MgAl2Te2Se2", "space_group": "P1", "property": "infrared spectrum", "method": {"name": "r²SCAN+rVV10, from the harmonic vibrations at Γ and the Born charges, with the response to a field in r²SCAN", "program": "dft", "known_error": "In our tests of r²SCAN on 200 measured infrared and Raman lines of 41 crystals, half of the frequencies were within 1.6% and nine in ten within 7%, soft ones worst, but no intensity was compared with a measurement."}, "notes": ["By symmetry, the optical modes are 18A, seen in both Raman and infrared spectra.", "Only a few kinds of bond are examined in naming a mode's motion, so it may also stretch others.", "The lines are at their harmonic, transverse frequencies. Stability away from Γ wasn't calculated. Intensities are areas, averaged over directions and for a mole of the formula as it's written. A relative one has the largest as 100. Only the main shares of the kinetic energy are given.", "The values leave out spin–orbit coupling.", "The remaining notes are on the crystal's structure and ground state.", "The gap in r²SCAN+rVV10 is typically 20 to 30% too narrow, by our tests."], "caution": "Some of these results are doubtful; see the notes after them.", "values": {"infrared_active_lines": 18, "strongest_line_cm-1": 286, "its_intensity_km_per_mol": 367, "total_intensity_km_per_mol": 2254, "highest_polar_longitudinal_frequency_cm-1": 379, "lines": [{"frequency_cm-1": 70, "symmetry": "A", "relative_intensity": 1, "raman_active": true, "kinetic_energy": "Te 64%, Se 25%"}, {"frequency_cm-1": 72, "symmetry": "A", "relative_intensity": 1, "raman_active": true, "kinetic_energy": "Te 53%, Se 36%"}, {"frequency_cm-1": 97, "symmetry": "A", "relative_intensity": 0, "raman_active": true, "kinetic_energy": "Te 56%, Se 22%"}, {"frequency_cm-1": 105, "symmetry": "A", "relative_intensity": 0, "raman_active": true, "kinetic_energy": "Te 60%, Se 27%"}, {"frequency_cm-1": 108, "symmetry": "A", "relative_intensity": 0, "raman_active": true, "kinetic_energy": "Se 47%, Te 34%, Al 17%"}, {"frequency_cm-1": 115, "symmetry": "A", "relative_intensity": 0, "raman_active": true, "kinetic_energy": "Se 65%, Te 34%"}, {"frequency_cm-1": 117, "symmetry": "A", "relative_intensity": 4, "raman_active": true, "kinetic_energy": "Se 62%, Te 25%"}, {"frequency_cm-1": 156, "symmetry": "A", "relative_intensity": 0, "raman_active": true, "kinetic_energy": "Se 61%, Te 35%"}, {"frequency_cm-1": 181, "symmetry": "A", "relative_intensity": 0, "raman_active": true, "kinetic_energy": "Se 66%, Te 30%"}, {"frequency_cm-1": 242, "symmetry": "A", "relative_intensity": 53, "raman_active": true, "kinetic_energy": "Mg 80%, Te 17%"}, {"frequency_cm-1": 257, "symmetry": "A", "relative_intensity": 55, "raman_active": true, "kinetic_energy": "Mg 81%"}, {"frequency_cm-1": 273, "symmetry": "A", "relative_intensity": 70, "raman_active": true, "kinetic_energy": "Mg 68%, Se 23%"}, {"frequency_cm-1": 286, "symmetry": "A", "relative_intensity": 100, "raman_active": true, "kinetic_energy": "Al 76%"}, {"frequency_cm-1": 314, "symmetry": "A", "relative_intensity": 61, "raman_active": true, "kinetic_energy": "Al 81%", "motion": "stretches Al–Se"}, {"frequency_cm-1": 316, "symmetry": "A", "relative_intensity": 89, "raman_active": true, "kinetic_energy": "Al 79%, Se 15%", "motion": "stretches Al–Se"}, {"frequency_cm-1": 343, "symmetry": "A", "relative_intensity": 86, "raman_active": true, "kinetic_energy": "Al 84%", "motion": "stretches Al–Se"}, {"frequency_cm-1": 347, "symmetry": "A", "relative_intensity": 68, "raman_active": true, "kinetic_energy": "Al 87%", "motion": "stretches Al–Se"}, {"frequency_cm-1": 365, "symmetry": "A", "relative_intensity": 24, "raman_active": true, "kinetic_energy": "Al 87%", "motion": "stretches Al–Se"}]}, "structure": {"cell": {"a": 5.94, "b": 6.008, "c": 6.936, "alpha": 114.33, "beta": 114.49, "gamma": 90.23}, "sites": [["Mg", "1a", 0, 0, 0], ["Al", "1a", 0.2729, 0.7729, 0.4965], ["Al", "1a", 0.4985, 0.5416, 0.9941], ["Te", "1a", 0.1174, 0.1567, 0.7205], ["Te", "1a", 0.8696, 0.4176, 0.2728], ["Se", "1a", 0.3982, 0.8901, 0.2565], ["Se", "1a", 0.6092, 0.6337, 0.7338]], "relaxed_in": "r²SCAN+rVV10", "starting_structure": "a calculated one from the Open Quantum Materials Database"}, "ground_state": {"method": "r²SCAN+rVV10", "program": "dft", "energy_above_hull_meV_per_atom": 15, "magnetic_order": "none"}, "notes_on_the_results": {"notes": ["The second strongest line, at 316 cm⁻¹, is 89% as strong as the strongest, so a small error could make them change places.", "The Born charges, as means over directions and each element's atoms, are 2.03 for Mg, 2.44 for Al, −1.52 for Te and −1.93 for Se. A line's dipole needn't follow from the mean Born charges, since their principal values run from −2.10 to −0.76 for Te and from −2.61 to −1.10 for Se."]}, "run_times": {"this_property": ["r²SCAN+rVV10 finite-difference Γ-point phonons with their ground state (7 atoms, 96 k-points): 3.7 min on 16 vCPUs (Intel Xeon).", "r²SCAN DFPT permittivity and Born charges with their ground state (7 atoms, 96 k-points, further k-points of its own for the field's response): 14 s on 16 vCPUs (AMD EPYC).", "Together these used 63 vCPU-minutes."]}}